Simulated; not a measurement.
{"material": "PbI₂ on MgAl₂Se₄", "family": "stacked monolayers of unlike semiconductors", "design": {"first": "MgAl2Se4", "second": "PbI2"}, "what": "The band offsets of one monolayer on another. The barrier for an electron is the second sheet's conduction edge less the first's, and for a hole the first's valence edge less the second's. Where a sheet's two faces are of different elements, the one named last faces the other sheet. A polar sheet's free structure may be given either way up. No sheet's stability was tested. Structures are Cartesian, in Å.", "method": "The programs are VASP 6.6.1 (our patched build r9) and our DFT code, both without spin polarisation. Each free sheet is relaxed in r²SCAN+rVV10 in VASP, within its structure type, after a rough relaxation in PBEsol. Its band edges against the vacuum are from HSE06 in VASP, plus a shift by spin–orbit coupling. Its r²SCAN edges, which are given for comparison, are also VASP's, without the coupling. For MgAl₂Se₄, the spin–orbit shift is from r²SCAN in VASP. For PbI₂, the spin–orbit shift is the difference between HSE06's bands with and without the coupling, in our DFT code. That sheet's bands are then interpolated onto a finer k-mesh, with the help of r²SCAN's bands with the coupling, also from our DFT code. A slightly strained common cell gives the spacing, the binding and the dipole that joining makes, which is added to the offsets. The stack is relaxed in r²SCAN+rVV10 in VASP, with no dipole correction. Its binding and dipole are from single points in r²SCAN+rVV10 in our DFT code, with a dipole correction and without spin–orbit coupling. The common cell stands for a twisted or incommensurate stack, on which the spacing and binding depend. The sheets' mixing of states and screening of each other are left out, as are excitons, and an alloy is one ordered cell. The check against measurements used only VASP, with spin–orbit shifts from r²SCAN, so the steps in our DFT code are untested against measurement.", "check_against_measurements": {"summary": "No barrier for electrons was scored against a measurement in this family. Five between dichalcogenides of Mo, W or Pt were missed by 0.07 eV on average (Baranowski 2017, Li 2021, Catanzaro 2023, Zhao 2024, Zhang 2025). The one that was found for another sheet, from MoS₂ into BN, is converted from two measurements for holes that disagree (Xing 2020, Huberich 2026), and the calculation is 1.3 eV under their mean. The barrier for holes failed its check, mostly through doubtful measurements that it missed by up to 2.8 eV, as from WSe₂ into SnS₂ (Zribi 2019). It was 0.4 to 0.5 eV too small into BN from three dichalcogenides (Ulstrup 2019, Sushko 2020, Magorrian 2022), and 0.4 too large from MoSe₂ into PbI₂ (Xiao 2020). From WS₂ into GaS it is 0.97 eV, against 0.58 for stoichiometric GaS and 0.92 for a sulphur-poor film (Lu 2021). The least change below is a guess from those misses. No binding energy was checked.", "properties": {"barrier for electrons": {"bar": "unchecked", "least_change_taken_as_resolved": "0.6 eV"}}, "failed": {"barrier for holes": "an error in a change of 1.12 eV, against a bar of 0.35 and 1.07 for predicting no change, mostly through three doubtful measurements among nine"}}, "caution": "Some of these results are doubtful; see the notes after them.", "first": {"name": "MgAl2Se4", "formula": "MgAl2Se4", "structure_type": "octahedra between two planes of tetrahedra", "edges_against_the_facing_vacuum_eV": {"r2SCAN": {"valence": -5.153, "conduction": -3.225}, "HSE06": {"valence": -5.462, "conduction": -3.23}, "HSE06_with_spin_orbit_shift": {"valence": -5.329, "conduction": -3.228}}, "edges_in_this_cell's_zone": ["Γ", "Γ"], "gap_eV": 2.101, "least_direct_gap_eV": 2.101, "vacuum_rise_from_far_to_facing_side_eV": 0.0, "before_relaxing": {"symbols": ["Mg", "Se", "Se", "Al", "Al", "Se", "Se"], "cell": [[3.92225, 0.0, 0.0], [-1.961125, 3.396768, 0.0], [0.0, 0.0, 23.64387]], "positions": [[0.0, 0.0, 11.821935], [1.961125, 1.132256, 13.259772], [-0.0, 2.264512, 10.384098], [1.961125, 1.132256, 15.570261], [-0.0, 2.264512, 8.073609], [0.0, 0.0, 16.64387], [0.0, 0.0, 7.0]]}, "relaxed": {"symbols": ["Mg", "Se", "Se", "Al", "Al", "Se", "Se"], "cell": [[3.870182, 0.0, 0.0], [-1.935091, 3.351676, 0.0], [0.0, 0.0, 23.573022]], "positions": [[0.0, 0.0, 11.786511], [1.935091, 1.117225, 13.23052], [0.0, 2.234451, 10.342501], [1.935091, 1.117225, 15.516418], [0.0, 2.234451, 8.056604], [0.0, 0.0, 16.573022], [0.0, 0.0, 7.0]]}}, "second": {"name": "PbI2", "formula": "PbI2", "structure_type": "octahedra, like CdI₂", "edges_against_the_facing_vacuum_eV": {"r2SCAN": {"valence": -6.648, "conduction": -3.652}, "HSE06": {"valence": -6.923, "conduction": -3.611}, "HSE06_with_spin_orbit_shift": {"valence": -6.747, "conduction": -4.297}}, "edges_in_this_cell's_zone": ["0.29 Å⁻¹ from Γ", "Γ"], "gap_eV": 2.45, "least_direct_gap_eV": 2.702, "vacuum_rise_from_far_to_facing_side_eV": 0.0, "before_relaxing": {"symbols": ["I", "Pb", "I"], "cell": [[4.4902, 0.0, 0.0], [-2.2451, 3.888627, 0.0], [0.0, 0.0, 17.543427]], "positions": [[0.0, 2.592418, 7.0], [0.0, 0.0, 8.771713], [2.2451, 1.296209, 10.543427]]}, "relaxed": {"symbols": ["I", "Pb", "I"], "cell": [[4.564774, 0.0, 0.0], [-2.282387, 3.95321, 0.0], [0.0, 0.0, 17.767776]], "positions": [[-0.0, 2.635473, 7.0], [-0.0, 0.0, 8.883888], [2.282387, 1.317737, 10.767776]]}}, "alignment": "type II, with electrons in PbI₂ and holes in MgAl₂Se₄, 1.04 eV apart", "barriers_from_first_into_second_eV": {"electron": -1.06, "hole": 1.409}, "stack": {"principal_strains": [[0.0108, 0.0108], [-0.0104, -0.0104]], "spacing_A": 3.722, "rigid_binding_meV_per_A2": 9.6, "rise_of_second_sheet_by_the_dipole_eV": 0.009, "before_relaxing": {"symbols": ["Mg", "Se", "Se", "Al", "Al", "Se", "Se", "Mg", "Se", "Se", "Al", "Al", "Se", "Se", "Mg", "Se", "Se", "Al", "Al", "Se", "Se", "Mg", "Se", "Se", "Al", "Al", "Se", "Se", "I", "Pb", "I", "I", "Pb", "I", "I", "Pb", "I"], "cell": [[7.823833, 0.0, 0.0], [-3.911917, 6.775638, 0.0], [0.0, 0.0, 30.814798]], "positions": [[0.0, 0.0, 11.786511], [1.955958, 1.129273, 13.23052], [-0.0, 2.258546, 10.342501], [1.955958, 1.129273, 15.516418], [-0.0, 2.258546, 8.056604], [0.0, 0.0, 16.573022], [0.0, 0.0, 7.0], [-1.955958, 3.387819, 11.786511], [-0.0, 4.517092, 13.23052], [-1.955958, 5.646365, 10.342501], [-0.0, 4.517092, 15.516418], [-1.955958, 5.646365, 8.056604], [-1.955958, 3.387819, 16.573022], [-1.955958, 3.387819, 7.0], [3.911916, 0.0, 11.786511], [5.867875, 1.129273, 13.23052], [3.911916, 2.258546, 10.342501], [5.867875, 1.129273, 15.516418], [3.911916, 2.258546, 8.056604], [3.911916, 0.0, 16.573022], [3.911916, 0.0, 7.0], [1.955958, 3.387819, 11.786511], [3.911916, 4.517092, 13.23052], [1.955958, 5.646365, 10.342501], [3.911916, 4.517092, 15.516418], [1.955958, 5.646365, 8.056604], [1.955958, 3.387819, 16.573022], [1.955958, 3.387819, 7.0], [2.917944, 0.17, 23.814798], [4.221916, 2.428546, 21.93091], [1.613972, 2.428546, 20.047022], [-0.993972, 2.428546, 23.814798], [0.31, 4.687092, 21.93091], [-2.297945, 4.687092, 20.047022], [2.917944, 4.687092, 23.814798], [0.31, 0.17, 21.93091], [5.525888, 0.17, 20.047022]]}, "relaxed": {"symbols": ["Mg", "Se", "Se", "Al", "Al", "Se", "Se", "Mg", "Se", "Se", "Al", "Al", "Se", "Se", "Mg", "Se", "Se", "Al", "Al", "Se", "Se", "Mg", "Se", "Se", "Al", "Al", "Se", "Se", "I", "Pb", "I", "I", "Pb", "I", "I", "Pb", "I"], "cell": [[7.823833, 0.0, 0.0], [-3.911917, 6.775638, 0.0], [0.0, 0.0, 31.076974]], "positions": [[0.000236, -0.000118, 11.774018], [1.955248, 1.129622, 13.204389], [0.000223, 2.258492, 10.331996], [1.954698, 1.128573, 15.494413], [4.2e-05, 2.258559, 8.040677], [0.00183, 0.000514, 16.545949], [4.9e-05, 7.2e-05, 7.0], [-1.955684, 3.387887, 11.774255], [-0.000659, 4.517597, 13.202819], [-1.955619, 5.646387, 10.331598], [-0.001423, 4.518624, 15.492153], [-1.955863, 5.646495, 8.040637], [-1.95361, 3.379513, 16.530567], [-1.955913, 3.387847, 7.000063], [3.912073, -0.000211, 11.774204], [5.867793, 1.127775, 13.205], [3.912233, 2.258464, 10.332233], [5.868218, 1.126257, 15.495249], [3.912021, 2.258585, 8.04072], [3.90487, -0.000425, 16.537676], [3.912034, 0.000104, 7.000033], [1.956165, 3.387876, 11.774313], [3.913304, 4.518167, 13.203522], [1.956255, 5.646196, 10.331812], [3.91474, 4.520055, 15.493128], [1.956057, 5.646381, 8.040645], [1.959152, 3.396522, 16.522153], [1.956043, 3.387801, 7.000063], [2.921203, 0.170038, 24.076662], [4.221718, 2.427581, 22.168504], [1.608854, 2.414711, 20.264956], [-0.995957, 2.432029, 24.076856], [0.308974, 4.687491, 22.168887], [-2.301298, 4.699009, 20.255005], [2.915322, 4.683419, 24.076974], [0.310202, 0.169939, 22.163748], [5.533293, 0.171105, 20.249721]]}}, "notes_on_the_results": {"warnings": ["Neither sheet is polar when free, but each distorts in the stack. By our DFT code's single points on each alone, the vacuum level then falls by 0.03 eV across the two (1% of the smaller gap), from the first sheet's side to the second's. The dipole and the barriers leave that step out."]}, "run_times": ["HSE06 bands of a free sheet in our DFT code, on 12×12 k-points (3 atoms): 80 s on 16 vCPUs (Intel Xeon).", "HSE06 bands of a free sheet with spin–orbit coupling in our DFT code, on 12×12 k-points (3 atoms): 552 s on 16 vCPUs (Intel Xeon).", "r²SCAN bands of a free sheet with spin–orbit coupling in our DFT code, on 24×24 k-points (3 atoms): 36 s on 16 vCPUs (Intel Xeon).", "single point in r²SCAN+rVV10, in our DFT code, 3 runs (9 to 37 atoms): 11 to 25 s each on 8 vCPUs (AMD EPYC)."]}